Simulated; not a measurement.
{"material": "amorphous SiO₂/largely crystalline HfO₂ with an oxide layer of 50% Ce and 50% Ge", "family": "dipole layers between amorphous silica and largely crystalline hafnia", "design": {"dopant": "Ge", "codopant": "Ce", "share": 50}, "added_cations_1e14_per_cm2": {"Ce": 3.63, "Ge": 3.63}, "method": "Learned potentials made this structure. NEP89 quenched the two films, and PET-MAD relaxed them, and then, with every mass set to 25 u, melted the middle of the stack at 5000 K, held it at 3200 K for 4.5 ps, cooled it to 1400 K in 9 ps and then to 100 K, and relaxed it. r²SCAN at 500 eV (PAW, Γ point, dipole correction) then relaxed it for up to 12 steps, towards 0.12 eV/Å. Atoms tagged 0 stayed where the potentials put them, and those tagged 2 moved as one body. The undoped stacks' and crystalline oxides' values were calculated beforehand in the DFT code, with the same PAW files. A threshold shift is the vacuum step of a blank, which is the same stack with a layer of HfO₂, less this stack's.", "check_against_measurements": "This method missed its check: for six elements, differences between mean shifts were 0.32 V off, where 0.25 was allowed and predicting no change gives 0.44. That supports a large change's direction, and not its size. The other quantities are unchecked. No measured shift was compared for Ce. No measured shift was compared for Ge.", "limits": "There is no silicon channel, gate metal or fixed charge, and the layer was put at the interface by hand. The potentials have no explicit long-range electrostatics. PET-MAD's energies favour large dipoles more than r²SCAN's do, so it probably exaggerates differences between layers. The slab's free faces can set its gap. The melt's height is fixed by an assumed volume for each oxide, which the added thickness mostly repeats.", "note": "This is one small glass. Its step scatters from glass to glass by 0.6 to 1.2 V, depending on the layer, so only the mean of many is a prediction. A state's shares are as the DFT code divides it among the atoms, and another division would give other shares.", "zero_of_the_shifts": "The blank only adds HfO₂ to HfO₂, which should shift nothing, yet its vacuum step lies 0.26 ± 0.05 V from that of the stack with no layer, for an unknown cause. So the zero of these shifts is unsure by about that much, and those from the blank were mostly more negative than the measured ones.", "threshold_shift_of_all_cells_V": {"mean": -0.392, "standard_error": 0.061, "cells": 122, "mean_from_the_stack_with_no_layer": -0.126}, "r2SCAN": {"vacuum_step_hafnia_less_silica_eV": -1.202, "slab_gap_eV": 0.852, "highest_filled_state_shares": {"O": 0.7, "Si": 0.0, "Hf": 0.01, "Ge": 0.0, "Ce": 0.29}, "lowest_empty_state_shares": {"O": 0.06, "Si": 0.0, "Hf": 0.0, "Ge": 0.0, "Ce": 0.94}, "threshold_shift_V": -0.386, "largest_force_left_eV_per_angstrom": 0.11, "dopants": {"Ce": {"effective_coordination_number": 4.2, "oxygen_bond_angstrom": 2.156, "share_of_its_oxygens_on_Si": 0.44, "share_of_its_oxygens_on_Hf": 0.56}, "Ge": {"effective_coordination_number": 4.06, "oxygen_bond_angstrom": 1.768, "share_of_its_oxygens_on_Si": 0.18, "share_of_its_oxygens_on_Hf": 0.76}}, "Si_O_Si_bridges": 40, "oxygens_on_one_Si": 16, "O_O_bonds": 0}, "structure_from_the_learned_potentials": {"cell_angstrom": [10.5, 10.5, 29.0], "elements": "O Si O O Si O O O O O O O Si Si O O Si Si O O Si O O O O O O Si Si O Si Si O Si Si Si O Si O O O Si Si O O O O O Si Si O O Si Si O O O O O O Si O O O O Si O O O O Si O O O O Hf O O Hf O O O O O O O Hf O O O O O O Hf O O O O Hf O O O Hf Hf O O Hf Hf O O O O O O O O Hf O Hf O Hf Hf O Hf O Hf O Hf O Hf Hf O Hf O O Hf O Hf Hf O O Hf O Hf O Ge Ge O O Ce Ce Ge O Ce O O O O O O O Ce Ge O O O O O", "tags": "111010100010011100000100100111111011000101011111000100100001010010110010122222112211112221212122112212111122211111121222122221212111212122211211111111111111111111111111", "positions_angstrom": [[1.982, 7.856, 10.155], [3.136, 7.193, 14.012], [2.682, 1.141, 13.044], [10.174, 3.996, 5.143], [5.071, 2.985, 14.204], [6.128, 1.006, 5.621], [3.913, 3.313, 10.398], [4.032, 7.667, 8.244], [0.287, 7.834, 7.459], [8.171, 8.088, 7.809], [3.894, 9.321, 18.193], [9.475, 1.37, 5.534], [5.433, 10.312, 6.515], [3.478, 4.565, 9.458], [7.997, 0.735, 9.491], [7.078, 9.166, 10.884], [9.619, 8.668, 8.209], [2.504, 10.096, 6.777], [2.319, 4.42, 5.522], [2.261, 8.677, 5.975], [0.765, 8.012, 5.915], [6.956, 6.666, 9.882], [1.303, 0.606, 6.404], [10.314, 9.224, 5.304], [8.151, 7.873, 13.033], [5.412, 8.695, 6.198], [7.575, 3.194, 5.445], [1.334, 7.376, 11.598], [7.669, 10.219, 16.549], [6.226, 4.323, 11.196], [6.827, 8.257, 12.199], [5.315, 2.942, 11.121], [10.156, 4.092, 9.75], [4.936, 7.294, 6.94], [5.865, 5.866, 10.749], [0.745, 4.657, 10.822], [6.409, 2.52, 7.747], [6.594, 1.3, 8.809], [6.242, 6.45, 7.387], [2.019, 4.977, 9.882], [8.523, 5.543, 8.367], [8.44, 10.027, 10.507], [10.264, 0.127, 6.188], [5.85, 1.747, 10.186], [0.283, 6.156, 11.295], [3.552, 3.614, 14.384], [5.976, 6.826, 12.046], [6.326, 3.958, 14.375], [9.132, 2.937, 5.852], [0.816, 5.0, 5.775], [6.099, 10.469, 7.998], [0.621, 8.55, 12.482], [6.217, 2.586, 6.122], [9.75, 4.507, 8.241], [9.517, 8.962, 9.81], [9.269, 3.171, 7.456], [0.504, 5.069, 7.373], [4.152, 6.164, 6.064], [0.719, 6.55, 5.211], [4.001, 9.354, 10.557], [3.755, 4.588, 6.294], [4.502, 5.749, 9.917], [2.544, 9.824, 8.369], [3.454, 4.271, 7.858], [9.039, 10.479, 11.947], [7.463, 6.754, 8.38], [5.181, 1.746, 15.267], [5.141, 2.344, 12.635], [3.888, 0.28, 6.374], [4.923, 3.544, 5.796], [3.178, 8.645, 9.343], [9.679, 10.195, 7.651], [3.927, 0.802, 20.27], [2.745, 2.523, 21.837], [0.019, 2.514, 22.032], [4.149, 7.764, 22.327], [2.777, 0.766, 23.788], [8.028, 0.766, 23.788], [6.25, 7.692, 15.008], [3.568, 7.73, 20.189], [0.013, 6.011, 22.036], [8.023, 4.265, 23.802], [9.505, 2.838, 18.192], [6.202, 7.798, 19.456], [7.697, 9.122, 15.369], [8.696, 3.763, 15.602], [9.396, 4.261, 22.327], [2.773, 4.263, 23.797], [0.338, 0.759, 23.846], [6.597, 4.202, 19.839], [2.736, 6.008, 21.84], [10.281, 5.641, 13.985], [7.986, 6.009, 21.842], [7.429, 5.954, 19.818], [7.995, 2.525, 21.841], [0.019, 9.509, 22.028], [1.3, 3.422, 15.587], [9.12, 4.455, 20.175], [1.486, 2.514, 23.419], [8.025, 7.762, 23.792], [0.765, 6.424, 19.28], [5.584, 7.769, 23.857], [2.684, 5.792, 19.714], [1.62, 2.696, 13.691], [8.816, 3.455, 12.444], [3.972, 4.296, 20.229], [4.149, 4.265, 22.326], [6.737, 2.517, 23.424], [5.265, 9.514, 22.035], [5.716, 7.747, 16.842], [8.461, 0.93, 15.892], [6.798, 0.883, 19.778], [7.436, 6.158, 15.204], [2.268, 4.193, 18.026], [8.372, 9.521, 17.916], [0.334, 7.762, 23.852], [9.99, 2.244, 16.024], [5.589, 0.765, 23.849], [9.401, 7.76, 22.324], [5.582, 4.265, 23.856], [7.468, 9.561, 19.769], [4.154, 0.767, 22.323], [2.773, 7.762, 23.794], [6.733, 6.014, 23.427], [5.27, 2.518, 22.034], [0.118, 4.445, 18.736], [5.262, 6.017, 22.041], [2.775, 9.733, 19.739], [2.743, 9.512, 21.839], [3.136, 4.679, 16.282], [7.065, 4.578, 16.464], [0.821, 9.277, 18.994], [1.485, 9.509, 23.419], [5.032, 4.487, 16.592], [7.995, 9.512, 21.84], [2.986, 2.627, 19.6], [0.331, 4.261, 23.853], [9.406, 0.761, 22.322], [6.735, 9.514, 23.421], [6.837, 2.729, 17.586], [9.296, 0.61, 20.024], [1.481, 6.009, 23.423], [8.824, 7.781, 20.04], [7.789, 2.643, 19.527], [2.542, 6.753, 12.552], [0.381, 6.404, 15.36], [4.727, 7.792, 18.291], [0.132, 5.708, 16.96], [0.303, 0.78, 17.196], [3.972, 10.176, 12.59], [8.288, 4.892, 13.403], [0.133, 0.472, 18.864], [3.098, 8.811, 14.031], [10.002, 7.7, 18.057], [3.644, 6.397, 17.987], [1.573, 1.092, 19.634], [1.142, 3.689, 12.044], [6.186, 0.102, 17.113], [0.163, 1.4, 14.265], [1.373, 3.998, 20.173], [4.009, 2.094, 17.883], [9.701, 9.562, 13.738], [5.462, 1.713, 17.042], [10.424, 8.071, 15.709], [5.845, 9.031, 13.267], [4.572, 6.659, 14.448], [2.217, 6.365, 15.21], [8.04, 5.763, 17.948]]}, "structure_after_r2SCAN": {"cell_angstrom": [10.5, 10.5, 29.0], "elements": "O Si O O Si O O O O O O O Si Si O O Si Si O O Si O O O O O O Si Si O Si Si O Si Si Si O Si O O O Si Si O O O O O Si Si O O Si Si O O O O O O Si O O O O Si O O O O Si O O O O Hf O O Hf O O O O O O O Hf O O O O O O Hf O O O O Hf O O O Hf Hf O O Hf Hf O O O O O O O O Hf O Hf O Hf Hf O Hf O Hf O Hf O Hf Hf O Hf O O Hf O Hf Hf O O Hf O Hf O Ge Ge O O Ce Ce Ge O Ce O O O O O O O Ce Ge O O O O O", "tags": "111010100010011100000100100111111011000101011111000100100001010010110010122222112211112221212122112212111122211111121222122221212111212122211211111111111111111111111111", "positions_angstrom": [[1.916, 7.888, 10.033], [2.991, 7.182, 13.86], [2.601, 1.108, 12.952], [10.174, 3.996, 5.143], [4.904, 2.93, 14.083], [6.128, 1.006, 5.621], [3.865, 3.308, 10.33], [4.032, 7.667, 8.244], [0.287, 7.834, 7.459], [8.171, 8.088, 7.809], [3.667, 9.444, 17.792], [9.475, 1.37, 5.534], [5.433, 10.312, 6.515], [3.436, 4.59, 9.437], [8.021, 0.792, 9.422], [7.012, 9.215, 10.715], [9.619, 8.668, 8.209], [2.504, 10.096, 6.777], [2.319, 4.42, 5.522], [2.261, 8.677, 5.975], [0.765, 8.012, 5.915], [6.945, 6.641, 9.885], [1.303, 0.606, 6.404], [10.314, 9.224, 5.304], [8.196, 7.993, 12.778], [5.412, 8.695, 6.198], [7.575, 3.194, 5.445], [1.259, 7.444, 11.467], [7.516, 10.174, 16.245], [6.171, 4.317, 11.166], [6.82, 8.309, 12.042], [5.254, 2.934, 11.05], [10.126, 4.08, 9.746], [4.936, 7.294, 6.94], [5.82, 5.876, 10.737], [0.703, 4.727, 10.769], [6.409, 2.52, 7.747], [6.594, 1.3, 8.809], [6.242, 6.45, 7.387], [1.984, 5.019, 9.838], [8.523, 5.543, 8.367], [8.411, 10.061, 10.425], [10.264, 0.127, 6.188], [5.823, 1.725, 10.169], [0.207, 6.237, 11.14], [3.406, 3.591, 14.315], [5.951, 6.848, 12.031], [6.142, 3.904, 14.271], [9.132, 2.937, 5.852], [0.816, 5.0, 5.775], [6.099, 10.469, 7.998], [0.626, 8.621, 12.375], [6.217, 2.586, 6.122], [9.75, 4.507, 8.241], [9.508, 8.978, 9.802], [9.269, 3.171, 7.456], [0.504, 5.069, 7.373], [4.152, 6.164, 6.064], [0.719, 6.55, 5.211], [4.006, 9.287, 10.534], [3.755, 4.588, 6.294], [4.453, 5.77, 9.926], [2.544, 9.824, 8.369], [3.454, 4.271, 7.858], [8.95, 10.567, 11.849], [7.463, 6.754, 8.38], [5.019, 1.626, 15.049], [5.003, 2.316, 12.529], [3.888, 0.28, 6.374], [4.923, 3.544, 5.796], [3.168, 8.634, 9.306], [9.679, 10.195, 7.651], [3.755, 0.913, 19.89], [2.603, 2.641, 21.445], [-0.123, 2.633, 21.64], [4.007, 7.883, 21.935], [2.635, 0.884, 23.396], [7.887, 0.885, 23.397], [6.044, 7.635, 14.785], [3.456, 7.841, 19.769], [-0.129, 6.13, 21.644], [7.881, 4.384, 23.411], [9.394, 2.848, 17.838], [6.046, 7.927, 19.147], [7.558, 8.95, 15.221], [8.528, 3.77, 15.314], [9.254, 4.38, 21.936], [2.631, 4.382, 23.406], [0.196, 0.878, 23.455], [6.483, 4.31, 19.38], [2.594, 6.127, 21.448], [10.051, 5.665, 13.673], [7.844, 6.127, 21.45], [7.27, 6.077, 19.458], [7.854, 2.643, 21.45], [-0.123, 9.628, 21.636], [0.907, 3.367, 15.312], [8.989, 4.536, 19.785], [1.344, 2.632, 23.028], [7.884, 7.881, 23.401], [0.601, 6.508, 18.901], [5.442, 7.887, 23.465], [2.502, 5.873, 19.339], [1.479, 2.662, 13.563], [8.712, 3.164, 12.376], [3.837, 4.417, 19.839], [4.007, 4.384, 21.935], [6.596, 2.636, 23.032], [5.123, 9.632, 21.644], [5.524, 7.767, 16.603], [8.228, 0.835, 15.412], [6.624, 0.986, 19.471], [7.239, 6.136, 14.904], [2.153, 4.308, 17.638], [8.295, 9.634, 17.629], [0.192, 7.881, 23.46], [9.744, 2.209, 15.697], [5.447, 0.884, 23.458], [9.259, 7.879, 21.932], [5.44, 4.384, 23.464], [7.291, 9.67, 19.424], [4.013, 0.886, 21.932], [2.632, 7.88, 23.403], [6.591, 6.133, 23.036], [5.128, 2.636, 21.643], [-0.028, 4.504, 18.337], [5.12, 6.135, 21.649], [2.582, 9.883, 19.352], [2.601, 9.631, 21.447], [3.214, 4.955, 16.046], [6.985, 4.63, 16.241], [0.629, 9.363, 18.719], [1.343, 9.628, 23.028], [5.008, 4.628, 16.532], [7.853, 9.631, 21.448], [2.847, 2.741, 19.223], [0.189, 4.379, 23.462], [9.264, 0.88, 21.93], [6.594, 9.632, 23.03], [6.749, 2.679, 17.25], [9.138, 0.754, 19.683], [1.34, 6.128, 23.032], [8.671, 7.882, 19.693], [7.666, 2.708, 19.191], [2.494, 6.794, 12.366], [0.156, 6.414, 15.036], [4.509, 7.927, 18.025], [-0.107, 5.749, 16.629], [0.014, 0.677, 16.802], [3.94, 10.211, 12.509], [8.129, 4.707, 13.123], [-0.063, 0.54, 18.495], [3.186, 8.778, 13.958], [9.817, 7.769, 17.71], [3.419, 6.541, 17.602], [1.413, 1.229, 19.141], [1.085, 3.77, 11.992], [6.066, 0.045, 16.905], [0.042, 1.28, 14.003], [1.241, 4.121, 19.79], [3.903, 2.164, 17.569], [9.608, 9.632, 13.615], [5.349, 1.663, 16.807], [10.268, 8.101, 15.423], [5.829, 9.064, 13.118], [4.318, 6.449, 14.407], [1.966, 6.433, 14.958], [7.965, 5.946, 17.618]]}, "run_times": ["melt and quench of 2 cells with the learned potential PET-MAD, 64 runs (168 atoms): 2,917 to 5,629 s each on 4 vCPUs (AMD EPYC, Intel Xeon).", "r²SCAN relaxation, 128 runs (168 atoms): 474 to 12,619 s each on 16 vCPUs (AMD EPYC, Intel Xeon).", "HSE06 single point, 4 runs (168 atoms): 518 to 1,249 s each on 16 vCPUs (AMD EPYC, Intel Xeon)."]}